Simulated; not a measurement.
{"formula": "LaZnAsO", "space_group": "P4/nmm", "property": "point defect", "of": {"defect": "La on Zn's site"}, "method": {"name": "HSE06 supercell at one k-point, with the atoms held where r²SCAN left them after a search in PBEsol, and corrected for its size", "program": "VASP 6.6.1, with our DFT code for the band gap and the permittivities, and pydefect 0.10.1 for the correction", "known_error": "This sort of defect wasn't checked systematically, but donors' levels deeper than 0.1 eV were 0.3 eV from measured ones on average, and anion vacancies' 0.5 eV."}, "notes": ["Charges from +1 to −1 were calculated, in a supercell of 64 atoms whose images lie 11.6 Å apart. There, at one mean-value k-point, away from Γ, VASP relaxed nine defect structures with PBEsol, and then, with r²SCAN, the best at each charge that the defect held. A relaxation stops, often at its first step in the second functional, once it is predicted to gain under 4 meV more in the first or 8 meV in the second, and that gain is counted. One that runs out of steps may have up to 50 meV left. The size correction (after Kumagai and Oba) uses a static permittivity of 20 to 26 by axis.", "Only the nearest neighbours are listed, so longer bonds may be left out.", "A shallow level's depth isn't the hybrid's own, since the model takes its mass and permittivity from the study in r²SCAN."], "caution": "Some of these results are doubtful; see the notes after them.", "structure": {"origin_choice": 2, "cell": {"a": 4.09, "c": 9.109}, "sites": [["La", "2c", 0.25, 0.25, 0.3662], ["Zn", "2a", 0.75, 0.25, 0], ["As", "2c", 0.25, 0.25, 0.8314], ["O", "2b", 0.75, 0.25, 0.5]], "relaxed_in": "r²SCAN", "starting_structure": "a calculated one from the Materials Project"}, "values": {"host_band_gap_eV": 1.31, "stable_charges": [1, 0], "transition_levels": [{"charges": "+1/0", "above_valence_band_eV": 1.31, "below_conduction_band_eV": 0.0, "kind": "shallow donor"}]}, "ground_state": {"method": "r²SCAN", "program": "our DFT code", "energy_above_hull_meV_per_atom": 0, "magnetic_order": "none"}, "notes_on_the_results": {"notes": ["VASP then ran HSE06 on two of the defect's structures and on the perfect cell, with the atoms held. Those are the states that were stable in r²SCAN or might become so, with any other spin that lay lowest in PBEsol but that neither of the two could hold, and the hybrid hasn't tested any other charge. The valence-band top is the perfect cell's highest level, moved by r²SCAN's step from its k-point to the true top, and the gap of 1.3 eV is HSE06's by our DFT code.", "As the Fermi level rises through the gap, the defect's charge goes from +1 to 0. (+1/0) is shallow: no deeper state of its electron was found, and a hydrogen-like model with a calculated band mass of 0.25 free-electron masses binds it by under 0.01 eV. No negative state was found to be stable in the gap.", "Counting from the valence-band top, the study from r²SCAN's energies, in the same gap, has (+1/0) shallow, under 0.01 eV from the conduction-band bottom by a hydrogen-like model.", "At a charge of +1, it has 4 As at 2.77 Å and 4 Zn at 3.09 Å, where Zn had 4 As at 2.56 Å and 4 Zn at 2.89 Å.", "Where La has a partly filled d or f shell, its levels are less sure, since its structures and spins come from semilocal functionals, and a hybrid too can misplace such a shell. At a charge of −1 the extra electrons spread widely from each of the search's usual starting structures that settled in PBEsol, whose conduction band lies too low. So three distorted starting structures were relaxed again at a k-point where that band lies 0.68 eV higher. None gave a settled structure with those electrons localised in the gap. A DX centre isn't ruled out.", "The remaining notes are on the crystal's structure and ground state.", "At its size, the gap in r²SCAN is typically 20 to 40% too narrow, by our tests, and can be under half the real one."]}, "run_times": {"this_property": ["Our DFT code, r²SCAN single point (8 atoms, 64 k-points): 7 s on 4 vCPUs (AMD EPYC).", "Our DFT code, HSE06 single point with band energies (8 atoms, 147 k-points, bands at 3 k-points): 74 s on 16 vCPUs (AMD EPYC).", "Our DFT code, r²SCAN single point with band energies (8 atoms, 128 k-points, bands at 4 k-points): 8 s on 4 vCPUs (AMD EPYC).", "Our DFT code, r²SCAN DFPT Γ-point phonons, permittivity and Born charges with their ground state (8 atoms, 144 k-points, 1,152-point k-mesh for the density and further k-points of its own for the field's response): 57 s on 16 vCPUs (AMD EPYC).", "pydefect, finite-size charge corrections, 11 runs: 2 to 3 s each on 4 vCPUs (AMD EPYC), summing to 25 s.", "Its runs, timed or not, include those on the perfect crystal, and the semilocal search for the defect's structures."]}}